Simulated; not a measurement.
{"formula": "ErPt4In", "space_group": "F-43m", "property": "Bader charges", "method": {"name": "r²SCAN, with Bader's analysis of the density", "program": "our DFT code", "known_error": "In our tests on ten compounds of lanthanides with 4f in the core, our DFT code's charge on the lanthanide was 0.03 to 0.08 e higher than VASP's, and no other element's differed by more."}, "notes": ["A Bader charge is not an oxidation state: in a salt it's usually smaller, and in an alloy it also counts how the atoms share the space.", "Our own script averages the atoms' charges, and gives any maximum of the density on a bond between two like atoms of a non-metal or metalloid to those atoms.", "Electrons between the atoms, as in an electride, count as an atom's unless the density has a maximum there.", "The values leave out spin–orbit coupling.", "The remaining notes are on the crystal's structure and ground state.", "Er is calculated as trivalent, with its 4f electrons held in the core, so their moment and levels are left out. Its PAW file is pslibrary's, regenerated with an added f projector that was set by agreement with VASP.", "The ground state's values with spin–orbit coupling are our DFT code's without it, plus the changes that VASP finds in r²SCAN, since our DFT code can't add it with our PAW files that hold 4f electrons in the core."], "values": {"mean_charges_e": {"Er": 1.79, "Pt": -0.62, "In": 0.7}, "mean_basin_volumes_Å3": {"Er": 14.6, "Pt": 18.9, "In": 17.7}}, "structure": {"cell": {"a": 7.562}, "sites": [["Er", "4a", 0, 0, 0], ["Pt", "16e", 0.6247, 0.6247, 0.6247], ["In", "4c", 0.25, 0.25, 0.25]], "relaxed_in": "r²SCAN", "starting_structure": "a calculated one from the Materials Project"}, "ground_state": {"method": "r²SCAN", "program": "our DFT code", "energy_above_hull_meV_per_atom": 102, "magnetic_order_without_4f_moments": "none"}, "run_times": {"this_property": ["Our DFT code, r²SCAN single point with Bader charges (6 atoms, 9×9×9 k-mesh): 8 s on 4 vCPUs (AMD EPYC)."]}}